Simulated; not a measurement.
{"formula": "C16H16ClNO2S2", "space_group": "Pc", "property": "band gap", "method": {"name": "HSE06, without phonons or spin–orbit coupling, but for the values that name the coupling", "program": "dft", "known_error": ""}, "notes": ["Coordinates of k are in the reciprocal axes of the conventional cell."], "structure": {"cell": {"a": 4.76, "b": 11.261, "c": 13.855, "beta": 90.58}, "sites": [["C", "2a", 0, -0.003, 0], ["C", "2a", -0.0109, 0.4469, 0.2372], ["C", "2a", -0.0001, 0.1342, 0.4725], ["C", "2a", 0.0576, 0.4661, 0.0665], ["C", "2a", 0.0452, 0.0718, 0.2993], ["C", "2a", 0.1302, 0.4981, 0.6607], ["C", "2a", 0.1578, 0.1532, 0.3784], ["C", "2a", 0.2266, 0.1319, 0.7875], ["C", "2a", 0.3481, 0.4101, 0.6719], ["C", "2a", 0.4184, 0.4137, 0.4972], ["C", "2a", 0.4403, 0.3671, 0.7694], ["C", "2a", 0.4825, 0.3705, 0.5921], ["C", "2a", 0.7216, 0.3291, 0.1257], ["C", "2a", 0.7877, 0.3608, 0.2205], ["C", "2a", 0.8508, 0.3819, 0.0479], ["C", "2a", 0.8929, 0.0741, 0.9168], ["H", "2a", 0.0394, 0.4709, 0.3112], ["H", "2a", 0.0947, 0.186, 0.5311], ["H", "2a", 0.1412, 0.2453, 0.3543], ["H", "2a", 0.2142, 0.0244, 0.0191], ["H", "2a", 0.1624, 0.0806, 0.2328], ["H", "2a", 0.382, 0.1349, 0.3894], ["H", "2a", 0.477, 0.4424, 0.818], ["H", "2a", 0.6327, 0.3152, 0.7639], ["H", "2a", 0.6503, 0.3061, 0.5974], ["H", "2a", 0.68, 0.3197, 0.2802], ["H", "2a", 0.6742, 0.0525, 0.8986], ["H", "2a", 0.7833, 0.1656, 0.4634], ["H", "2a", 0.7983, 0.3586, 0.9741], ["H", "2a", 0.8697, 0.0128, 0.0633], ["H", "2a", 0.8227, 0.0903, 0.2841], ["H", "2a", 0.9005, 0.1676, 0.9363], ["O", "2a", 0.1915, 0.49, 0.488], ["O", "2a", 0.5435, 0.3908, 0.4235], ["N", "2a", 0.0606, 0.0524, 0.8306], ["S", "2a", 0.1865, 0.2788, 0.8345], ["S", "2a", 0.4536, 0.1007, 0.7002], ["Cl", "2a", 0.4746, 0.219, 0.1054]], "relaxed_in": "r²SCAN+rVV10", "starting_structure": "a measured one from the Crystallography Open Database"}, "values": {"band_gap_eV": 2.94, "gap_type": "indirect", "valence_top_at": "zone-boundary point k = (0, 0.5, 0)", "conduction_bottom_at": "zone-boundary point k = (0.5, 0, 0)", "least_direct_gap_eV": 3.0, "least_direct_gap_at": "zone-boundary point k = (0.5, 0, 0)", "band_gap_with_spin_orbit_eV": 2.93}, "ground_state": {"method": "r²SCAN+rVV10", "program": "dft", "energy_above_hull_meV_per_atom": 203, "band_gap_eV": 2.13, "magnetic_order": "none"}, "notes_on_the_results": {"notes": ["The gap with spin–orbit coupling is HSE06's, less the 0.01 eV that the coupling takes from the gap in r²SCAN on this structure.", "The remaining notes are on the crystal's structure and ground state.", "Its volume ends 7% smaller than in the measured structure from which it began. The calculation leaves out thermal and zero-point expansion."]}, "run_times": {"this_property": ["HSE06 single point with band energies (76 atoms, 12 k-points, bands at 5 k-points): 79 s on 32 vCPUs (Intel Xeon).", "r²SCAN single point, 2 runs (76 atoms): 11 s (12 k-points) and 34 s (60 k-points) on 16 vCPUs (AMD EPYC).", "r²SCAN single point with band energies, 3 runs (76 atoms, 12 k-points): from 31 s (bands at 30 k-points) to 67 s (bands at 56 k-points) on 16 vCPUs (AMD EPYC), summing to 2.2 min.", "r²SCAN+SOC single point with band energies (76 atoms, 12 k-points, with a search for the band edges over many further k-points): 5.2 min on 16 vCPUs (AMD EPYC).", "Together these used 2.9 vCPU-hours.", "Of these, the runs added for a study of the band edges with spin–orbit coupling (methods run: r²SCAN, r²SCAN+SOC) used 2.2 vCPU-hours.", "A calculation may also rest on runs that weren't added for it."]}}